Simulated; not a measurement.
{"material": "amorphous Ta₀.₉Lu₀.₁O₂.₄ on GaN", "family": "amorphous insulators on GaN and silicon carbide", "design": {"channel": "GaN", "host": "Ta", "guest": "Lu", "share": 0.1, "nitrogen": 0}, "what": "one periodic stack of amorphous Ta₀.₉Lu₀.₁O₂.₄ and GaN(0001), with two interfaces", "formula": "Ga120Lu3Ta27H18N120O81", "method": "Quenched from the melt with the learned potential PET-MAD, and partly relaxed in r²SCAN with the channel's inner planes held. The barriers use this stack's line-up, HSE06 edges for the channel, and dielectric-dependent PBE0 edges for the vibrating glass. The channel is two mirrored halves, whose backs are capped with hydrogen and face each other across a gap.", "check_against_measurements": {"summary": "Barriers for holes were compared with 18 photoemission values from three groups, mostly of simple oxides on GaN. A change of insulator within one group's values was 0.63 eV off, against 1.03 eV for predicting no change, but among the metal oxides alone it was hardly better than predicting no change. Barriers for electrons failed the same check (1.6 eV off, no better than no change), and oxynitrides, the interface's own dipole and the other properties are unchecked.", "properties": {"barrier for holes": {"bar": "missed, with an error in a change of 0.63 eV, where 0.5 was allowed and predicting no change gives 1.03", "least_change_taken_as_resolved": "0.65 eV"}}, "failed": {"barrier for electrons": "an error in a change of 1.63 eV, against a bar of 0.50 and 1.60 for predicting no change"}}, "known_limit": "Against 12 measured cases on GaN and SiC, ten of this method's conduction edges were within about 0.8 eV, as often high as low. MgO's was about 3 eV too low, and that of an oxide of Al and Ti 1.5 eV too high. So a change in the barrier for electrons between insulators was no better than predicting none.", "caveats": ["By our own rule, a cell is partly crystallised if its cations' strongest Bragg peak is over half a perfect crystal's. Glassy ones have 0.15 to 0.4 of it, and some lie between.", "The hybrid's gaps of these glasses can miss those of real films by about 2 eV either way. Silica's is 9.9 eV against a measured 8.9 (Afanas'ev and Stesmans, 2000), and MgO's barriers on GaN are 2.3 eV for holes and 0.1 for electrons, against a measured 1.2 and 2.8 (Supardan and colleagues, 2019)."], "against_photoemission": "This very pair wasn't compared. In the check's Ta₂O₅ on GaN, the insulator's conduction edge over the channel's valence edge is 0.78 eV above one group's measured value, and the barrier for holes is 0.44 eV above one group's measured value. This design may miss by another amount.", "quench_ps": 13.8, "partly_crystallised": false, "strongest_bragg_peak_of_the_cations": 0.265, "barriers_ev": {"electrons": 0.733, "holes": 1.763}, "r2scan_gap_at_one_k_point_ev": 1.716, "largest_force_left_ev_angstrom": 0.046, "structure_from_learned_potential": {"lattice_angstrom": [[9.567, 5.524, 0.0], [-9.567, 5.524, 0.0], [0.0, 0.0, 46.697]], "sites_fractional": [["Ga", 0.9929, 0.4993, 0.601], ["Ga", 0.162, 0.8357, 0.6031], ["Ga", 0.9925, 0.9974, 0.6008], ["Ga", 0.1614, 0.3338, 0.6005], ["Ga", 0.3294, 0.6667, 0.5998], ["Ga", 0.3302, 0.1669, 0.6026], ["Ga", 0.4945, 0.4954, 0.601], ["Ga", 0.6626, 0.834, 0.6015], ["Ga", 0.4973, 0.9984, 0.6028], ["Ga", 0.6604, 0.3315, 0.6016], ["Ga", 0.8283, 0.6653, 0.5994], ["Ga", 0.8294, 0.1692, 0.6019], ["N", 0.1618, 0.6681, 0.5886], ["N", 0.3291, 0.9994, 0.5887], ["N", 0.1619, 0.1651, 0.5884], ["N", 0.33, 0.4985, 0.587], ["N", 0.4966, 0.8323, 0.5867], ["N", 0.4953, 0.3321, 0.5871], ["N", 0.661, 0.665, 0.5875], ["N", 0.8274, 0.001, 0.5877], ["N", 0.6629, 0.1677, 0.5874], ["N", 0.8268, 0.4981, 0.5869], ["N", 0.9964, 0.8321, 0.5866], ["N", 0.9955, 0.3344, 0.5865], ["Ga", 0.1657, 0.6672, 0.5459], ["Ga", 0.3331, 0.9999, 0.5464], ["Ga", 0.1665, 0.1664, 0.546], ["Ga", 0.3331, 0.4997, 0.5453], ["Ga", 0.5001, 0.8338, 0.5455], ["Ga", 0.4996, 0.3331, 0.5455], ["Ga", 0.6657, 0.6665, 0.5455], ["Ga", 0.8323, 0.0004, 0.5457], ["Ga", 0.6662, 0.1668, 0.5459], ["Ga", 0.8322, 0.4991, 0.5453], ["Ga", 0.0002, 0.8332, 0.5453], ["Ga", 0.999, 0.3332, 0.5453], ["N", 0.0, 0.5, 0.5315], ["N", 0.1667, 0.8333, 0.5315], ["N", 0.0, 0.0, 0.5315], ["N", 0.1667, 0.3333, 0.5315], ["N", 0.3333, 0.6667, 0.5315], ["N", 0.3333, 0.1667, 0.5315], ["N", 0.5, 0.5, 0.5315], ["N", 0.6667, 0.8333, 0.5315], ["N", 0.5, 0.0, 0.5315], ["N", 0.6667, 0.3333, 0.5315], ["N", 0.8333, 0.6667, 0.5315], ["N", 0.8333, 0.1667, 0.5315], ["Ga", 0.0, 0.5, 0.4896], ["Ga", 0.1667, 0.8333, 0.4896], ["Ga", 0.0, 0.0, 0.4896], ["Ga", 0.1667, 0.3333, 0.4896], ["Ga", 0.3333, 0.6667, 0.4896], ["Ga", 0.3333, 0.1667, 0.4896], ["Ga", 0.5, 0.5, 0.4896], ["Ga", 0.6667, 0.8333, 0.4896], ["Ga", 0.5, 0.0, 0.4896], ["Ga", 0.6667, 0.3333, 0.4896], ["Ga", 0.8333, 0.6667, 0.4896], ["Ga", 0.8333, 0.1667, 0.4896], ["N", 0.1667, 0.6667, 0.4759], ["N", 0.3333, 1.0, 0.4759], ["N", 0.1667, 0.1667, 0.4759], ["N", 0.3333, 0.5, 0.4759], ["N", 0.5, 0.8333, 0.4759], ["N", 0.5, 0.3333, 0.4759], ["N", 0.6667, 0.6667, 0.4759], ["N", 0.8333, 1.0, 0.4759], ["N", 0.6667, 0.1667, 0.4759], ["N", 0.8333, 0.5, 0.4759], ["N", 0.0, 0.8333, 0.4759], ["N", 1.0, 0.3333, 0.4759], ["Ga", 0.1667, 0.6667, 0.434], ["Ga", 0.3333, 1.0, 0.434], ["Ga", 0.1667, 0.1667, 0.434], ["Ga", 0.3333, 0.5, 0.434], ["Ga", 0.5, 0.8333, 0.434], ["Ga", 0.5, 0.3333, 0.434], ["Ga", 0.6667, 0.6667, 0.434], ["Ga", 0.8333, 1.0, 0.434], ["Ga", 0.6667, 0.1667, 0.434], ["Ga", 0.8333, 0.5, 0.434], ["Ga", 0.0, 0.8333, 0.434], ["Ga", 1.0, 0.3333, 0.434], ["N", 0.0, 0.5, 0.4203], ["N", 0.1667, 0.8333, 0.4203], ["N", 0.0, 0.0, 0.4203], ["N", 0.1667, 0.3333, 0.4203], ["N", 0.3333, 0.6667, 0.4203], ["N", 0.3333, 0.1667, 0.4203], ["N", 0.5, 0.5, 0.4203], ["N", 0.6667, 0.8333, 0.4203], ["N", 0.5, 0.0, 0.4203], ["N", 0.6667, 0.3333, 0.4203], ["N", 0.8333, 0.6667, 0.4203], ["N", 0.8333, 0.1667, 0.4203], ["Ga", 0.0, 0.5, 0.3784], ["Ga", 0.1667, 0.8333, 0.3784], ["Ga", 0.0, 0.0, 0.3784], ["Ga", 0.1667, 0.3333, 0.3784], ["Ga", 0.3333, 0.6667, 0.3784], ["Ga", 0.3333, 0.1667, 0.3784], ["Ga", 0.5, 0.5, 0.3784], ["Ga", 0.6667, 0.8333, 0.3784], ["Ga", 0.5, 0.0, 0.3784], ["Ga", 0.6667, 0.3333, 0.3784], ["Ga", 0.8333, 0.6667, 0.3784], ["Ga", 0.8333, 0.1667, 0.3784], ["N", 0.1667, 0.6667, 0.3647], ["N", 0.3333, 1.0, 0.3647], ["N", 0.1667, 0.1667, 0.3647], ["N", 0.3333, 0.5, 0.3647], ["N", 0.5, 0.8333, 0.3647], ["N", 0.5, 0.3333, 0.3647], ["N", 0.6667, 0.6667, 0.3647], ["N", 0.8333, 1.0, 0.3647], ["N", 0.6667, 0.1667, 0.3647], ["N", 0.8333, 0.5, 0.3647], ["N", 0.0, 0.8333, 0.3647], ["N", 1.0, 0.3333, 0.3647], ["H", 0.3333, 1.0, 0.3428], ["H", 0.1667, 0.1667, 0.3428], ["H", 0.3333, 0.5, 0.3428], ["H", 0.5, 0.8333, 0.3428], ["H", 0.6667, 0.6667, 0.3428], ["H", 0.6667, 0.1667, 0.3428], ["H", 0.8333, 0.5, 0.3428], ["H", 0.0, 0.8333, 0.3428], ["H", 1.0, 0.3333, 0.3428], ["Ga", 0.9982, 0.4982, 0.001], ["Ga", 0.1671, 0.8351, 0.0001], ["Ga", 0.9995, 0.9976, 0.0001], ["Ga", 0.1683, 0.3366, 0.9981], ["Ga", 0.3335, 0.6659, 0.0004], ["Ga", 0.3346, 0.1672, 0.0011], ["Ga", 0.4975, 0.4985, 0.0001], ["Ga", 0.6679, 0.8315, 0.0008], ["Ga", 0.5011, 0.0015, 0.0014], ["Ga", 0.6643, 0.3344, 0.0017], ["Ga", 0.8337, 0.664, 0.0005], ["Ga", 0.8342, 0.1655, 0.9993], ["N", 0.1659, 0.667, 0.013], ["N", 0.3333, 0.0003, 0.0147], ["N", 0.1659, 0.1674, 0.0124], ["N", 0.3328, 0.4995, 0.0144], ["N", 0.5014, 0.8339, 0.0134], ["N", 0.4981, 0.3335, 0.0148], ["N", 0.6658, 0.6624, 0.0139], ["N", 0.834, 0.0004, 0.0139], ["N", 0.6692, 0.1687, 0.0134], ["N", 0.8325, 0.4992, 0.0149], ["N", 0.9996, 0.8307, 0.0141], ["N", 0.0005, 0.332, 0.0131], ["Ga", 0.1667, 0.6669, 0.0553], ["Ga", 0.3332, 0.0001, 0.056], ["Ga", 0.1665, 0.1673, 0.0549], ["Ga", 0.3332, 0.4996, 0.0556], ["Ga", 0.5003, 0.8332, 0.0555], ["Ga", 0.4997, 0.3337, 0.056], ["Ga", 0.6665, 0.6655, 0.0556], ["Ga", 0.8336, 0.0002, 0.0555], ["Ga", 0.6677, 0.1672, 0.0555], ["Ga", 0.8334, 0.5003, 0.0561], ["Ga", 0.0001, 0.8329, 0.0556], ["Ga", 0.0004, 0.3328, 0.0551], ["N", 0.0, 0.5, 0.0693], ["N", 0.1667, 0.8333, 0.0693], ["N", 0.0, 0.0, 0.0693], ["N", 0.1667, 0.3333, 0.0693], ["N", 0.3333, 0.6667, 0.0693], ["N", 0.3333, 0.1667, 0.0693], ["N", 0.5, 0.5, 0.0693], ["N", 0.6667, 0.8333, 0.0693], ["N", 0.5, 0.0, 0.0693], ["N", 0.6667, 0.3333, 0.0693], ["N", 0.8333, 0.6667, 0.0693], ["N", 0.8333, 0.1667, 0.0693], ["Ga", 0.0, 0.5, 0.1112], ["Ga", 0.1667, 0.8333, 0.1112], ["Ga", 0.0, 0.0, 0.1112], ["Ga", 0.1667, 0.3333, 0.1112], ["Ga", 0.3333, 0.6667, 0.1112], ["Ga", 0.3333, 0.1667, 0.1112], ["Ga", 0.5, 0.5, 0.1112], ["Ga", 0.6667, 0.8333, 0.1112], ["Ga", 0.5, 0.0, 0.1112], ["Ga", 0.6667, 0.3333, 0.1112], ["Ga", 0.8333, 0.6667, 0.1112], ["Ga", 0.8333, 0.1667, 0.1112], ["N", 0.1667, 0.6667, 0.1249], ["N", 0.3333, 1.0, 0.1249], ["N", 0.1667, 0.1667, 0.1249], ["N", 0.3333, 0.5, 0.1249], ["N", 0.5, 0.8333, 0.1249], ["N", 0.5, 0.3333, 0.1249], ["N", 0.6667, 0.6667, 0.1249], ["N", 0.8333, 1.0, 0.1249], ["N", 0.6667, 0.1667, 0.1249], ["N", 0.8333, 0.5, 0.1249], ["N", 0.0, 0.8333, 0.1249], ["N", 1.0, 0.3333, 0.1249], ["Ga", 0.1667, 0.6667, 0.1669], ["Ga", 0.3333, 1.0, 0.1669], ["Ga", 0.1667, 0.1667, 0.1669], ["Ga", 0.3333, 0.5, 0.1669], ["Ga", 0.5, 0.8333, 0.1669], ["Ga", 0.5, 0.3333, 0.1669], ["Ga", 0.6667, 0.6667, 0.1669], ["Ga", 0.8333, 1.0, 0.1669], ["Ga", 0.6667, 0.1667, 0.1669], ["Ga", 0.8333, 0.5, 0.1669], ["Ga", 0.0, 0.8333, 0.1669], ["Ga", 1.0, 0.3333, 0.1669], ["N", 0.0, 0.5, 0.1806], ["N", 0.1667, 0.8333, 0.1806], ["N", 0.0, 0.0, 0.1806], ["N", 0.1667, 0.3333, 0.1806], ["N", 0.3333, 0.6667, 0.1806], ["N", 0.3333, 0.1667, 0.1806], ["N", 0.5, 0.5, 0.1806], ["N", 0.6667, 0.8333, 0.1806], ["N", 0.5, 0.0, 0.1806], ["N", 0.6667, 0.3333, 0.1806], ["N", 0.8333, 0.6667, 0.1806], ["N", 0.8333, 0.1667, 0.1806], ["Ga", 0.0, 0.5, 0.2225], ["Ga", 0.1667, 0.8333, 0.2225], ["Ga", 0.0, 0.0, 0.2225], ["Ga", 0.1667, 0.3333, 0.2225], ["Ga", 0.3333, 0.6667, 0.2225], ["Ga", 0.3333, 0.1667, 0.2225], ["Ga", 0.5, 0.5, 0.2225], ["Ga", 0.6667, 0.8333, 0.2225], ["Ga", 0.5, 0.0, 0.2225], ["Ga", 0.6667, 0.3333, 0.2225], ["Ga", 0.8333, 0.6667, 0.2225], ["Ga", 0.8333, 0.1667, 0.2225], ["N", 0.1667, 0.6667, 0.2362], ["N", 0.3333, 1.0, 0.2362], ["N", 0.1667, 0.1667, 0.2362], ["N", 0.3333, 0.5, 0.2362], ["N", 0.5, 0.8333, 0.2362], ["N", 0.5, 0.3333, 0.2362], ["N", 0.6667, 0.6667, 0.2362], ["N", 0.8333, 1.0, 0.2362], ["N", 0.6667, 0.1667, 0.2362], ["N", 0.8333, 0.5, 0.2362], ["N", 0.0, 0.8333, 0.2362], ["N", 1.0, 0.3333, 0.2362], ["H", 0.3333, 1.0, 0.258], ["H", 0.1667, 0.1667, 0.258], ["H", 0.3333, 0.5, 0.258], ["H", 0.5, 0.8333, 0.258], ["H", 0.6667, 0.6667, 0.258], ["H", 0.6667, 0.1667, 0.258], ["H", 0.8333, 0.5, 0.258], ["H", 0.0, 0.8333, 0.258], ["H", 1.0, 0.3333, 0.258], ["O", 0.8213, 0.3084, 0.8476], ["Ta", 0.8149, 0.1535, 0.9204], ["O", 0.9951, 0.2118, 0.691], ["O", 0.9638, 0.1858, 0.8951], ["O", 0.818, 0.9607, 0.9153], ["O", 0.2136, 0.4243, 0.7522], ["O", 0.4951, 0.0161, 0.9621], ["O", 0.6467, 0.4693, 0.6862], ["O", 0.9846, 0.9572, 0.9618], ["O", 0.4155, 0.5589, 0.8625], ["O", 0.978, 0.9623, 0.7944], ["Ta", 0.3133, 0.1466, 0.8658], ["O", 0.087, 0.1388, 0.7373], ["Ta", 0.0075, 0.3522, 0.6632], ["O", 0.1535, 0.7045, 0.8687], ["O", 0.1704, 0.4833, 0.8365], ["Ta", 0.9951, 0.7276, 0.8738], ["O", 0.5667, 0.7506, 0.7694], ["O", 0.9767, 0.3038, 0.8012], ["O", 0.8339, 0.6599, 0.6397], ["O", 0.6958, 0.8111, 0.963], ["O", 0.431, 0.7795, 0.8639], ["Ta", 0.6497, 0.9551, 0.7732], ["O", 0.474, 0.6764, 0.9137], ["O", 0.3532, 0.198, 0.6413], ["O", 0.8786, 0.6005, 0.8487], ["O", 0.5109, 0.1761, 0.6883], ["Ta", 0.8999, 0.0434, 0.7101], ["O", 0.1396, 0.3514, 0.6389], ["O", 0.5067, 0.291, 0.8576], ["Lu", 0.2696, 0.585, 0.7183], ["O", 0.6279, 0.5483, 0.8635], ["O", 0.1243, 0.492, 0.6888], ["O", 0.1424, 0.0884, 0.8854], ["O", 0.1851, 0.367, 0.9592], ["O", 0.6451, 0.8026, 0.6412], ["O", 0.6503, 0.3453, 0.6414], ["O", 0.2001, 0.5106, 0.9028], ["O", 0.3589, 0.8892, 0.9102], ["O", 0.2847, 0.2937, 0.8504], ["Ta", 0.8366, 0.8223, 0.9399], ["O", 0.1352, 0.8438, 0.6429], ["O", 0.4571, 0.6566, 0.6963], ["O", 0.7959, 0.0123, 0.7481], ["O", 0.3428, 0.3018, 0.7014], ["Lu", 0.6595, 0.1179, 0.6696], ["O", 0.9479, 0.9147, 0.6953], ["O", 0.5191, 0.9963, 0.6402], ["O", 0.842, 0.6562, 0.9593], ["O", 0.3878, 0.521, 0.8067], ["Ta", 0.1772, 0.0732, 0.7901], ["Ta", 0.4775, 0.3004, 0.6708], ["O", 0.3882, 0.1497, 0.9097], ["Ta", 0.4867, 0.6567, 0.6572], ["Ta", 0.2726, 0.2824, 0.7383], ["O", 0.7317, 0.0014, 0.6945], ["Ta", 0.1642, 0.4179, 0.7953], ["O", 0.7001, 0.1334, 0.7916], ["O", 0.8407, 0.1936, 0.6412], ["O", 0.3206, 0.1704, 0.7612], ["O", 0.635, 0.0501, 0.8489], ["Ta", 0.4635, 0.4352, 0.8401], ["O", 0.7025, 0.6684, 0.9135], ["O", 0.1868, 0.2553, 0.7945], ["Ta", 0.4735, 0.3309, 0.9342], ["O", 0.3417, 0.661, 0.6394], ["O", 0.9387, 0.6609, 0.6871], ["O", 0.2451, 0.0764, 0.8258], ["O", 0.8302, 0.3474, 0.6851], ["O", 0.4833, 0.4946, 0.6424], ["O", 0.7274, 0.6991, 0.8044], ["O", 0.9553, 0.4845, 0.9624], ["O", 0.3712, 0.3876, 0.9125], ["O", 0.6552, 0.3649, 0.9626], ["Ta", 0.2539, 0.599, 0.8674], ["O", 0.5589, 0.4364, 0.8064], ["O", 0.2026, 0.6191, 0.7861], ["O", 0.741, 0.8422, 0.8643], ["O", 0.3617, 0.1729, 0.9613], ["O", 0.6395, 0.4038, 0.9124], ["Ta", 0.8221, 0.4806, 0.9383], ["O", 0.6314, 0.0504, 0.9061], ["Ta", 0.8113, 0.493, 0.6687], ["Ta", 0.946, 0.0097, 0.8814], ["O", 0.7199, 0.9368, 0.8094], ["O", 0.2355, 0.7484, 0.732], ["O", 0.3618, 0.0029, 0.8611], ["O", 0.824, 0.3278, 0.9157], ["O", 0.4564, 0.9163, 0.7709], ["Ta", 0.5964, 0.6828, 0.8851], ["O", 0.4669, 0.4608, 0.751], ["O", 0.1947, 0.8697, 0.9609], ["O", 0.8324, 0.1532, 0.9596], ["O", 0.9616, 0.484, 0.6405], ["O", 0.175, 0.8944, 0.7797], ["Ta", 0.4921, 0.9606, 0.876], ["O", 0.9077, 0.589, 0.9036], ["O", 0.4694, 0.4737, 0.9604], ["O", 0.9796, 0.8741, 0.8502], ["O", 0.9153, 0.0764, 0.8435], ["Lu", 0.7323, 0.4132, 0.8703], ["Ta", 0.8066, 0.1651, 0.826], ["Ta", 0.5424, 0.5738, 0.7819], ["O", 0.3356, 0.6492, 0.9618], ["Ta", 0.84, 0.8666, 0.8223], ["O", 0.9634, 0.8494, 0.9031], ["Ta", 0.2633, 0.795, 0.7691], ["Ta", 0.9764, 0.8215, 0.6611], ["O", 0.959, 0.9534, 0.6388], ["Ta", 0.3179, 0.5139, 0.9356], ["Ta", 0.3487, 0.9943, 0.9398]]}, "structure_after_r2scan": {"lattice_angstrom": [[9.567, 5.524, 0.0], [-9.567, 5.524, 0.0], [0.0, 0.0, 46.697]], "sites_fractional": [["Ga", 0.9942, 0.4999, 0.6005], ["Ga", 0.1646, 0.8369, 0.6023], ["Ga", 0.994, 0.9979, 0.6005], ["Ga", 0.1628, 0.3352, 0.5999], ["Ga", 0.3314, 0.6676, 0.5995], ["Ga", 0.3323, 0.1686, 0.6025], ["Ga", 0.4961, 0.4968, 0.6006], ["Ga", 0.6639, 0.8348, 0.6012], ["Ga", 0.5001, 0.9998, 0.6025], ["Ga", 0.6621, 0.3331, 0.6011], ["Ga", 0.8303, 0.6666, 0.5991], ["Ga", 0.8312, 0.1706, 0.6016], ["N", 0.1635, 0.6688, 0.5884], ["N", 0.3317, 0.0014, 0.5886], ["N", 0.1636, 0.1662, 0.5884], ["N", 0.3317, 0.4997, 0.5867], ["N", 0.4983, 0.8333, 0.5866], ["N", 0.4968, 0.3333, 0.5869], ["N", 0.6629, 0.666, 0.5874], ["N", 0.8289, 0.0019, 0.5877], ["N", 0.6649, 0.1694, 0.5873], ["N", 0.8285, 0.4993, 0.5866], ["N", 0.9983, 0.8329, 0.5864], ["N", 0.9968, 0.3355, 0.5862], ["Ga", 0.166, 0.6673, 0.5458], ["Ga", 0.3336, 0.0003, 0.5463], ["Ga", 0.1667, 0.1666, 0.5459], ["Ga", 0.3334, 0.4999, 0.5451], ["Ga", 0.5003, 0.8341, 0.5454], ["Ga", 0.4998, 0.3332, 0.5454], ["Ga", 0.6659, 0.6667, 0.5454], ["Ga", 0.8324, 0.0005, 0.5457], ["Ga", 0.6665, 0.167, 0.5458], ["Ga", 0.8324, 0.4993, 0.5452], ["Ga", 0.0004, 0.8333, 0.5451], ["Ga", 0.9991, 0.3333, 0.5451], ["N", 0.0, 0.5, 0.5315], ["N", 0.1667, 0.8333, 0.5315], ["N", 0.0, 0.0, 0.5315], ["N", 0.1667, 0.3333, 0.5315], ["N", 0.3333, 0.6667, 0.5315], ["N", 0.3333, 0.1667, 0.5315], ["N", 0.5, 0.5, 0.5315], ["N", 0.6667, 0.8333, 0.5315], ["N", 0.5, 0.0, 0.5315], ["N", 0.6667, 0.3333, 0.5315], ["N", 0.8333, 0.6667, 0.5315], ["N", 0.8333, 0.1667, 0.5315], ["Ga", 0.0, 0.5, 0.4896], ["Ga", 0.1667, 0.8333, 0.4896], ["Ga", 0.0, 0.0, 0.4896], ["Ga", 0.1667, 0.3333, 0.4896], ["Ga", 0.3333, 0.6667, 0.4896], ["Ga", 0.3333, 0.1667, 0.4896], ["Ga", 0.5, 0.5, 0.4896], ["Ga", 0.6667, 0.8333, 0.4896], ["Ga", 0.5, 0.0, 0.4896], ["Ga", 0.6667, 0.3333, 0.4896], ["Ga", 0.8333, 0.6667, 0.4896], ["Ga", 0.8333, 0.1667, 0.4896], ["N", 0.1667, 0.6667, 0.4759], ["N", 0.3333, 1.0, 0.4759], ["N", 0.1667, 0.1667, 0.4759], ["N", 0.3333, 0.5, 0.4759], ["N", 0.5, 0.8333, 0.4759], ["N", 0.5, 0.3333, 0.4759], ["N", 0.6667, 0.6667, 0.4759], ["N", 0.8333, 1.0, 0.4759], ["N", 0.6667, 0.1667, 0.4759], ["N", 0.8333, 0.5, 0.4759], ["N", 0.0, 0.8333, 0.4759], ["N", 1.0, 0.3333, 0.4759], ["Ga", 0.1667, 0.6667, 0.434], ["Ga", 0.3333, 1.0, 0.434], ["Ga", 0.1667, 0.1667, 0.434], ["Ga", 0.3333, 0.5, 0.434], ["Ga", 0.5, 0.8333, 0.434], ["Ga", 0.5, 0.3333, 0.434], ["Ga", 0.6667, 0.6667, 0.434], ["Ga", 0.8333, 1.0, 0.434], ["Ga", 0.6667, 0.1667, 0.434], ["Ga", 0.8333, 0.5, 0.434], ["Ga", 0.0, 0.8333, 0.434], ["Ga", 1.0, 0.3333, 0.434], ["N", 0.0, 0.5, 0.4203], ["N", 0.1667, 0.8333, 0.4203], ["N", 0.0, 0.0, 0.4203], ["N", 0.1667, 0.3333, 0.4203], ["N", 0.3333, 0.6667, 0.4203], ["N", 0.3333, 0.1667, 0.4203], ["N", 0.5, 0.5, 0.4203], ["N", 0.6667, 0.8333, 0.4203], ["N", 0.5, 0.0, 0.4203], ["N", 0.6667, 0.3333, 0.4203], ["N", 0.8333, 0.6667, 0.4203], ["N", 0.8333, 0.1667, 0.4203], ["Ga", 0.0, 0.5, 0.3784], ["Ga", 0.1667, 0.8333, 0.3784], ["Ga", 0.0, 0.0, 0.3784], ["Ga", 0.1667, 0.3333, 0.3784], ["Ga", 0.3333, 0.6667, 0.3784], ["Ga", 0.3333, 0.1667, 0.3784], ["Ga", 0.5, 0.5, 0.3784], ["Ga", 0.6667, 0.8333, 0.3784], ["Ga", 0.5, 0.0, 0.3784], ["Ga", 0.6667, 0.3333, 0.3784], ["Ga", 0.8333, 0.6667, 0.3784], ["Ga", 0.8333, 0.1667, 0.3784], ["N", 0.1667, 0.6667, 0.3647], ["N", 0.3333, 1.0, 0.3647], ["N", 0.1667, 0.1667, 0.3647], ["N", 0.3333, 0.5, 0.3647], ["N", 0.5, 0.8333, 0.3647], ["N", 0.5, 0.3333, 0.3647], ["N", 0.6667, 0.6667, 0.3647], ["N", 0.8333, 1.0, 0.3647], ["N", 0.6667, 0.1667, 0.3647], ["N", 0.8333, 0.5, 0.3647], ["N", 0.0, 0.8333, 0.3647], ["N", 1.0, 0.3333, 0.3647], ["H", 0.3333, 1.0, 0.3428], ["H", 0.1667, 0.1667, 0.3428], ["H", 0.3333, 0.5, 0.3428], ["H", 0.5, 0.8333, 0.3428], ["H", 0.6667, 0.6667, 0.3428], ["H", 0.6667, 0.1667, 0.3428], ["H", 0.8333, 0.5, 0.3428], ["H", 0.0, 0.8333, 0.3428], ["H", 1.0, 0.3333, 0.3428], ["Ga", 0.0019, 0.4988, 0.0011], ["Ga", 0.1711, 0.8356, 0.9991], ["Ga", 0.002, 0.9975, 0.9997], ["Ga", 0.1699, 0.3352, 0.9983], ["Ga", 0.3369, 0.665, 0.9994], ["Ga", 0.3382, 0.1671, 0.0007], ["Ga", 0.5, 0.4982, 0.0001], ["Ga", 0.6707, 0.8321, 0.0006], ["Ga", 0.5045, 0.0013, 0.0015], ["Ga", 0.6678, 0.3346, 0.0017], ["Ga", 0.8365, 0.6643, 0.0001], ["Ga", 0.8376, 0.166, 0.9994], ["N", 0.1703, 0.6678, 0.0126], ["N", 0.3363, 0.0004, 0.0144], ["N", 0.1691, 0.1668, 0.0121], ["N", 0.335, 0.4988, 0.0141], ["N", 0.5035, 0.8328, 0.0132], ["N", 0.5013, 0.3336, 0.0146], ["N", 0.6687, 0.6629, 0.0136], ["N", 0.8368, 0.0006, 0.0138], ["N", 0.6724, 0.1689, 0.0135], ["N", 0.8358, 0.5001, 0.0147], ["N", 0.0031, 0.8308, 0.0135], ["N", 0.0033, 0.3324, 0.0132], ["Ga", 0.1675, 0.6674, 0.0551], ["Ga", 0.3333, 1.0, 0.0558], ["Ga", 0.1669, 0.1671, 0.0549], ["Ga", 0.3333, 0.4996, 0.0555], ["Ga", 0.5003, 0.8328, 0.0554], ["Ga", 0.4999, 0.3337, 0.056], ["Ga", 0.6668, 0.6656, 0.0555], ["Ga", 0.8339, 0.0003, 0.0555], ["Ga", 0.6679, 0.1672, 0.0556], ["Ga", 0.8337, 0.5006, 0.0561], ["Ga", 0.0005, 0.8328, 0.0554], ["Ga", 0.0007, 0.333, 0.0553], ["N", 0.0, 0.5, 0.0693], ["N", 0.1667, 0.8333, 0.0693], ["N", 0.0, 0.0, 0.0693], ["N", 0.1667, 0.3333, 0.0693], ["N", 0.3333, 0.6667, 0.0693], ["N", 0.3333, 0.1667, 0.0693], ["N", 0.5, 0.5, 0.0693], ["N", 0.6667, 0.8333, 0.0693], ["N", 0.5, 0.0, 0.0693], ["N", 0.6667, 0.3333, 0.0693], ["N", 0.8333, 0.6667, 0.0693], ["N", 0.8333, 0.1667, 0.0693], ["Ga", 0.0, 0.5, 0.1112], ["Ga", 0.1667, 0.8333, 0.1112], ["Ga", 0.0, 0.0, 0.1112], ["Ga", 0.1667, 0.3333, 0.1112], ["Ga", 0.3333, 0.6667, 0.1112], ["Ga", 0.3333, 0.1667, 0.1112], ["Ga", 0.5, 0.5, 0.1112], ["Ga", 0.6667, 0.8333, 0.1112], ["Ga", 0.5, 0.0, 0.1112], ["Ga", 0.6667, 0.3333, 0.1112], ["Ga", 0.8333, 0.6667, 0.1112], ["Ga", 0.8333, 0.1667, 0.1112], ["N", 0.1667, 0.6667, 0.1249], ["N", 0.3333, 1.0, 0.1249], ["N", 0.1667, 0.1667, 0.1249], ["N", 0.3333, 0.5, 0.1249], ["N", 0.5, 0.8333, 0.1249], ["N", 0.5, 0.3333, 0.1249], ["N", 0.6667, 0.6667, 0.1249], ["N", 0.8333, 1.0, 0.1249], ["N", 0.6667, 0.1667, 0.1249], ["N", 0.8333, 0.5, 0.1249], ["N", 0.0, 0.8333, 0.1249], ["N", 1.0, 0.3333, 0.1249], ["Ga", 0.1667, 0.6667, 0.1669], ["Ga", 0.3333, 1.0, 0.1669], ["Ga", 0.1667, 0.1667, 0.1669], ["Ga", 0.3333, 0.5, 0.1669], ["Ga", 0.5, 0.8333, 0.1669], ["Ga", 0.5, 0.3333, 0.1669], ["Ga", 0.6667, 0.6667, 0.1669], ["Ga", 0.8333, 1.0, 0.1669], ["Ga", 0.6667, 0.1667, 0.1669], ["Ga", 0.8333, 0.5, 0.1669], ["Ga", 0.0, 0.8333, 0.1669], ["Ga", 1.0, 0.3333, 0.1669], ["N", 0.0, 0.5, 0.1806], ["N", 0.1667, 0.8333, 0.1806], ["N", 0.0, 0.0, 0.1806], ["N", 0.1667, 0.3333, 0.1806], ["N", 0.3333, 0.6667, 0.1806], ["N", 0.3333, 0.1667, 0.1806], ["N", 0.5, 0.5, 0.1806], ["N", 0.6667, 0.8333, 0.1806], ["N", 0.5, 0.0, 0.1806], ["N", 0.6667, 0.3333, 0.1806], ["N", 0.8333, 0.6667, 0.1806], ["N", 0.8333, 0.1667, 0.1806], ["Ga", 0.0, 0.5, 0.2225], ["Ga", 0.1667, 0.8333, 0.2225], ["Ga", 0.0, 0.0, 0.2225], ["Ga", 0.1667, 0.3333, 0.2225], ["Ga", 0.3333, 0.6667, 0.2225], ["Ga", 0.3333, 0.1667, 0.2225], ["Ga", 0.5, 0.5, 0.2225], ["Ga", 0.6667, 0.8333, 0.2225], ["Ga", 0.5, 0.0, 0.2225], ["Ga", 0.6667, 0.3333, 0.2225], ["Ga", 0.8333, 0.6667, 0.2225], ["Ga", 0.8333, 0.1667, 0.2225], ["N", 0.1667, 0.6667, 0.2362], ["N", 0.3333, 1.0, 0.2362], ["N", 0.1667, 0.1667, 0.2362], ["N", 0.3333, 0.5, 0.2362], ["N", 0.5, 0.8333, 0.2362], ["N", 0.5, 0.3333, 0.2362], ["N", 0.6667, 0.6667, 0.2362], ["N", 0.8333, 1.0, 0.2362], ["N", 0.6667, 0.1667, 0.2362], ["N", 0.8333, 0.5, 0.2362], ["N", 0.0, 0.8333, 0.2362], ["N", 1.0, 0.3333, 0.2362], ["H", 0.3333, 1.0, 0.258], ["H", 0.1667, 0.1667, 0.258], ["H", 0.3333, 0.5, 0.258], ["H", 0.5, 0.8333, 0.258], ["H", 0.6667, 0.6667, 0.258], ["H", 0.6667, 0.1667, 0.258], ["H", 0.8333, 0.5, 0.258], ["H", 0.0, 0.8333, 0.258], ["H", 1.0, 0.3333, 0.258], ["O", 0.8466, 0.3169, 0.8469], ["Ta", 0.8353, 0.1619, 0.9205], ["O", 0.0027, 0.2144, 0.689], ["O", 0.9851, 0.1886, 0.896], ["O", 0.8265, 0.963, 0.9143], ["O", 0.2384, 0.436, 0.7533], ["O", 0.5069, 0.0144, 0.9621], ["O", 0.6508, 0.4734, 0.6856], ["O", 0.9886, 0.9589, 0.9613], ["O", 0.4388, 0.5585, 0.8608], ["O", 0.0079, 0.977, 0.7944], ["Ta", 0.3381, 0.1534, 0.8661], ["O", 0.1019, 0.1555, 0.7351], ["Ta", 0.0119, 0.357, 0.6628], ["O", 0.1819, 0.7102, 0.8717], ["O", 0.2091, 0.5031, 0.8386], ["Ta", 0.021, 0.7326, 0.8746], ["O", 0.5957, 0.7566, 0.7694], ["O", 0.0143, 0.31, 0.8038], ["O", 0.84, 0.6622, 0.6393], ["O", 0.6996, 0.816, 0.9627], ["O", 0.469, 0.7901, 0.863], ["Ta", 0.6744, 0.96, 0.7741], ["O", 0.4484, 0.6617, 0.9071], ["O", 0.3571, 0.2021, 0.6412], ["O", 0.9116, 0.6029, 0.8493], ["O", 0.5147, 0.1778, 0.6875], ["Ta", 0.9125, 0.0492, 0.7092], ["O", 0.1425, 0.3582, 0.638], ["O", 0.5363, 0.2999, 0.8584], ["Lu", 0.2746, 0.587, 0.7185], ["O", 0.658, 0.5649, 0.8628], ["O", 0.1283, 0.4977, 0.6885], ["O", 0.1626, 0.0841, 0.8846], ["O", 0.1844, 0.3573, 0.9589], ["O", 0.648, 0.8029, 0.6408], ["O", 0.6544, 0.3512, 0.6409], ["O", 0.1934, 0.4908, 0.9038], ["O", 0.3795, 0.8964, 0.9096], ["O", 0.3134, 0.2995, 0.85], ["Ta", 0.8395, 0.8246, 0.9396], ["O", 0.1413, 0.846, 0.6422], ["O", 0.4597, 0.657, 0.6963], ["O", 0.8144, 0.0176, 0.7478], ["O", 0.3543, 0.312, 0.7018], ["Lu", 0.6655, 0.1201, 0.6697], ["O", 0.9601, 0.9201, 0.6951], ["O", 0.5274, 0.9998, 0.6398], ["O", 0.8445, 0.6565, 0.9586], ["O", 0.4209, 0.5287, 0.8063], ["Ta", 0.2069, 0.0794, 0.7904], ["Ta", 0.4819, 0.3039, 0.6707], ["O", 0.4102, 0.1551, 0.9095], ["Ta", 0.4905, 0.6578, 0.6572], ["Ta", 0.2876, 0.2882, 0.7393], ["O", 0.7417, 0.0034, 0.6942], ["Ta", 0.201, 0.4326, 0.7974], ["O", 0.7349, 0.1441, 0.7921], ["O", 0.845, 0.198, 0.6407], ["O", 0.3318, 0.1612, 0.7584], ["O", 0.6662, 0.0585, 0.8499], ["Ta", 0.4961, 0.4403, 0.8397], ["O", 0.691, 0.6736, 0.9144], ["O", 0.2251, 0.2671, 0.7923], ["Ta", 0.4869, 0.3328, 0.9344], ["O", 0.3474, 0.6628, 0.639], ["O", 0.9435, 0.6629, 0.6866], ["O", 0.2792, 0.0881, 0.8259], ["O", 0.8332, 0.3488, 0.6844], ["O", 0.4856, 0.496, 0.6419], ["O", 0.766, 0.7095, 0.8021], ["O", 0.967, 0.4887, 0.9623], ["O", 0.3786, 0.3827, 0.9126], ["O", 0.6651, 0.3633, 0.9623], ["Ta", 0.2858, 0.6065, 0.872], ["O", 0.5927, 0.4446, 0.8062], ["O", 0.2287, 0.6237, 0.7872], ["O", 0.7669, 0.8464, 0.863], ["O", 0.3723, 0.1722, 0.961], ["O", 0.6536, 0.4137, 0.9125], ["Ta", 0.8331, 0.4842, 0.9385], ["O", 0.6515, 0.0611, 0.9068], ["Ta", 0.8151, 0.496, 0.6682], ["Ta", 0.9654, 0.0126, 0.8817], ["O", 0.7484, 0.9429, 0.8099], ["O", 0.2602, 0.7597, 0.7338], ["O", 0.3918, 0.0128, 0.86], ["O", 0.8389, 0.3347, 0.9143], ["O", 0.4831, 0.9243, 0.7728], ["Ta", 0.6081, 0.6925, 0.8825], ["O", 0.4928, 0.4629, 0.7513], ["O", 0.2047, 0.8683, 0.9599], ["O", 0.8469, 0.1605, 0.9598], ["O", 0.9646, 0.4874, 0.64], ["O", 0.1985, 0.8971, 0.7819], ["Ta", 0.5188, 0.9693, 0.8758], ["O", 0.9227, 0.5957, 0.9045], ["O", 0.4756, 0.4722, 0.9603], ["O", 0.0061, 0.8746, 0.85], ["O", 0.945, 0.0823, 0.844], ["Lu", 0.7611, 0.4193, 0.8714], ["Ta", 0.838, 0.174, 0.8262], ["Ta", 0.5742, 0.5798, 0.7811], ["O", 0.3431, 0.6436, 0.9607], ["Ta", 0.8699, 0.8723, 0.8218], ["O", 0.9668, 0.8471, 0.9028], ["Ta", 0.2897, 0.8017, 0.7711], ["Ta", 0.9843, 0.8242, 0.6607], ["O", 0.9629, 0.953, 0.6384], ["Ta", 0.3165, 0.5014, 0.9353], ["Ta", 0.3625, 0.9947, 0.9397]]}, "definitions": "The barrier for holes is the channel's valence edge less the insulator's, and that for electrons is the insulator's conduction edge less the channel's. By our own rule, the glass's valence edge passes over one filled level for every 20 anions, which in oxides usually puts it 0.2 to 0.7 eV under the highest, and with nitrogen can put it further. Its conduction edge passes over up to as many empty levels that are spread over fewer than ten atoms.", "run_times": ["r²SCAN and HSE06 on the channel's crystal (4 atoms): 11 s on 16 vCPUs (Intel Xeon).", "melt, quench and vibrations of the glass with PET-MAD, 6 runs (102 atoms): 1,848 to 4,160 s each on 4 vCPUs (AMD EPYC).", "r²SCAN relaxation of the glass in the DFT code, 6 runs (102 atoms): 271 to 751 s each on 16 vCPUs (Intel Xeon).", "levels of the glass in the DFT code, once with HSE06 and twice with dielectric-dependent PBE0, 6 runs (102 atoms): 366 to 1,119 s each on 16 vCPUs (Intel Xeon).", "melt and quench of the insulator on the channel with PET-MAD, 10 runs (279 atoms): 1,160 to 2,276 s each on 16 vCPUs (AMD EPYC).", "r²SCAN relaxation of the stack in the DFT code, 10 runs (369 atoms): 397 to 1,451 s each on 16 vCPUs (Intel Xeon)."]}